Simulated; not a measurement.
{"formula": "MoTe2", "space_group": "P-6m2", "property": "dielectric response", "method": {"name": "r²SCAN perturbation theory for the field, and r²SCAN+rVV10 finite displacements for the vibrations, at 0 K", "program": "dft"}, "notes": ["In our tests on crystals that have gaps under 1.5 eV and no Pb or Bi, the electronic permittivity was up to 40% off.", "The indices and the reflectance, at normal incidence, hold well below the gap and above the vibrations, and the polarisability is by Clausius and Mossotti's relation. A single permittivity is a mean over directions, and the single index and the reflectance follow from the mean electronic permittivity. The principal indices are listed lowest first, and the birefringence is their spread.", "Tensors have x along a and y in the plane of a and b, and a Born tensor is that of the atom at its site's listed position, with a row for each direction of the field. An element's sites are numbered in the structure's order.", "The listed frequencies are harmonic, at Γ and transverse, with each degenerate set given once. Stability away from Γ wasn't calculated.", "The static permittivity is for a cell that keeps its shape, so it leaves out any part from a piezoelectric strain.", "The values leave out spin–orbit coupling.", "The remaining notes are on the crystal's structure and ground state.", "Without spin–orbit coupling, a narrow gap in r²SCAN+rVV10 of a compound of Sb, Te, Hg or Tl can be too wide as well as too narrow."], "caution": "Some of these results are doubtful; see the notes after them.", "structure": {"cell": {"a": 3.547, "c": 28.715}, "sites": [["Mo", "1a", 0, 0, 0], ["Mo", "1d", "1/3", "2/3", 0.5], ["Mo", "2g", 0, 0, 0.2523], ["Te", "2g", 0, 0, 0.4376], ["Te", "2h", "1/3", "2/3", 0.0624], ["Te", "2i", "2/3", "1/3", 0.1899], ["Te", "2i", "2/3", "1/3", 0.3147]], "relaxed_in": "r²SCAN+rVV10", "starting_structure": "a calculated one from the Open Quantum Materials Database"}, "values": {"static_permittivity": 16.3, "electronic_permittivity": 15.2, "ionic_permittivity": 1.09, "refractive_index": 3.9, "principal_refractive_indices": [2.85, 4.326, 4.326], "birefringence": 1.475, "reflectance_below_the_gap": 0.35, "electronic_polarisability_Å3_per_formula_unit": 15.4, "static_permittivity_tensor": [[20.3, 0, 0], [0, 20.3, 0], [0, 0, 8.3]], "electronic_permittivity_tensor": [[18.7, 0, 0], [0, 18.7, 0], [0, 0, 8.12]], "born_charges_e": [{"site": "Mo1", "mean": -2.47, "tensor": [[-3.11, 0, 0], [0, -3.11, 0], [0, 0, -1.18]]}, {"site": "Mo2", "mean": -2.45, "tensor": [[-3.07, 0, 0], [0, -3.07, 0], [0, 0, -1.22]]}, {"site": "Mo3", "mean": -2.51, "tensor": [[-3.12, 0, 0], [0, -3.12, 0], [0, 0, -1.29]]}, {"site": "Te1", "mean": 1.26, "tensor": [[1.57, 0, 0], [0, 1.57, 0], [0, 0, 0.66]]}, {"site": "Te2", "mean": 1.23, "tensor": [[1.56, 0, 0], [0, 1.56, 0], [0, 0, 0.59]]}, {"site": "Te3", "mean": 1.24, "tensor": [[1.56, 0, 0], [0, 1.56, 0], [0, 0, 0.62]]}, {"site": "Te4", "mean": 1.23, "tensor": [[1.53, 0, 0], [0, 1.53, 0], [0, 0, 0.62]]}], "infrared_active_frequencies_cm-1": [11, 19, 23, 33, 119, 176, 238, 238, 238, 290, 294, 294], "permittivity_that_each_adds": [0.0, 0.0, 0.0, 0.0, 0.0, 0.0, 0.85, 0.16, 0.01, 0.06, 0.0, 0.0], "other_optical_frequencies_cm-1": [13, 23, 118, 119, 120, 174, 176, 178, 238, 293], "highest_polar_longitudinal_frequency_cm-1": 294}, "measured": ["Measured on MoTe2 (2H, P63/mmc): electronic permittivity 20.3 (in the basal plane, infrared reflectivity).", "Measured on MoTe2 (2H, P63/mmc): electronic permittivity 8.4 (along c, from reflectance at 1.6 um, at liquid-nitrogen temperature).", "Measured on MoTe2 (P63/mmc): highest zone-centre phonon 290 cm⁻¹ (micro-Raman).", "Measured on MoTe2 (2H, P63/mmc): refractive index 3.3 (at 1550 nm, along c, spectroscopic ellipsometry).", "Measured on MoTe2 (2H, P63/mmc): refractive index 4.84 (at 1550 nm, in the basal plane, spectroscopic ellipsometry).", "Measured on MoTe2 (P63/mmc): size of the birefringence 1.54 (roughly, negative, for light of 1,550 nm, by spectroscopic ellipsometry, on exfoliated multilayer flakes).", "Measured on MoTe2 (2H, P63/mmc): static permittivity 22.3 (in the basal plane, infrared reflectivity)."], "ground_state": {"method": "r²SCAN+rVV10", "program": "dft", "energy_above_hull_meV_per_atom": 8, "magnetic_order": "none"}, "notes_on_the_results": {"notes": ["The least direct gap is only 1.07 eV in r²SCAN, whose gaps are usually too narrow, so the electronic permittivity and the figures that follow from it may be too large. In our tests r²SCAN's ε∞ was 7% above measurement in GaAs, but 29% in Cu₂O, whose band edge has d states.", "Of the 1.09 that the ions add to the mean permittivity, 0.85 comes from the vibration at 238 cm⁻¹ (kinetic energy 73% Mo and 27% Te) and 0.16 from that at 238 cm⁻¹ (73% Mo and 27% Te). The polar vibrations' mean frequency, weighted by what each adds and taken over inverse squares, is 240 cm⁻¹. That leaves out those under 238 cm⁻¹, which together add only 0.01.", "The lowest optical vibration's kinetic energy is 73% Te and 27% Mo, and the highest one's 72% Mo and 28% Te.", "The lowest frequency is too near zero to tell whether the crystal would distort, since for such a vibration a real one under 20 cm⁻¹ can't be told from an imaginary one.", "The remaining notes are on the crystal's structure and ground state.", "The crystal lies 8 meV per atom above another structure of this formula, a measured one (COD 9009147) in space group P6_3/mmc."], "on_the_method": {"known_error": "In our tests against measurements, in r²SCAN, electronic permittivities over 5, in transition metals' compounds, were typically 16% too high (12 crystals), and static ones under 20 in those compounds were 13% off (10, mostly measured at room temperature)."}}, "run_times": {"this_property": ["r²SCAN+rVV10 finite-difference Γ-point phonons with their ground state (12 atoms, 162 k-points): 2.5 min on 16 vCPUs (AMD EPYC).", "r²SCAN DFPT permittivity and Born charges with their ground state (12 atoms, 162 k-points, further k-points of its own for the field's response): 43 s on 16 vCPUs (AMD EPYC).", "Together these used 51 vCPU-minutes."]}}